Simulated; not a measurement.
{"formula": "Ba3Bi4", "space_group": "Fdd2", "property": "Bader charges", "method": {"name": "r²SCAN+rVV10, with Bader's analysis of the density", "program": "our DFT code", "known_error": "In our tests on over 100 crystals, our DFT code's and VASP's mean charges of an element differed by 0.01 e in the median, and by about 0.3 e at most, in perchlorates, where our DFT code's match a calculation with all the electrons."}, "notes": ["Sites are numbered by element in the order of the structure's list, and are given only where an element's atoms differ by 0.05 e or more.", "A Bader charge is not an oxidation state: in a salt it's usually smaller, and in an alloy it also counts how the atoms share the space.", "Our own script averages the atoms' charges, and gives any maximum of the density on a bond between two like atoms of a non-metal or metalloid to those atoms.", "The values leave out spin–orbit coupling.", "The remaining notes are on the crystal's structure and ground state.", "Without spin–orbit coupling, the gap in r²SCAN+rVV10 of a compound of Pb, Bi or Po can be far wider than the real one, as it is in PbTe and Bi₂Te₃.", "With spin–orbit coupling a gap in r²SCAN+rVV10 is usually too narrow, so it needn't be nearer the real one than the gap without."], "values": {"mean_charges_e": {"Ba": 1.27, "Bi": -0.95}, "charges_of_unlike_sites_e": {"Bi1": -1.16, "Bi2": -0.75}, "mean_basin_volumes_Å3": {"Ba": 30.9, "Bi": 49.5}}, "structure": {"cell": {"a": 16.845, "b": 20.45, "c": 6.748}, "sites": [["Ba", "8a", 0, 0, 0], ["Ba", "16b", 0.0069, 0.1648, 0.4512], ["Bi", "16b", 0.0787, 0.3314, 0.4553], ["Bi", "16b", 0.0916, 0.4931, 0.0064]], "relaxed_in": "r²SCAN+rVV10", "starting_structure": "a guess, made by putting other elements into another crystal's structure, and relaxing or resizing it with learned potentials"}, "ground_state": {"method": "r²SCAN+rVV10", "program": "our DFT code", "energy_above_hull_meV_per_atom": 21, "magnetic_order": "none"}, "notes_on_the_results": {"notes": ["The remaining notes are on the crystal's structure and ground state.", "Another structure of this formula, one from Alexandria in space group Cmcm, lies 7 meV per atom below the crystal.", "Spin–orbit coupling takes the ground state's density of states at the Fermi level from 0.00 to 0.04 per eV per atom."]}, "run_times": {"this_property": ["Our DFT code, r²SCAN+rVV10 single point with Bader charges (14 atoms, 81 k-points): 39 s on 16 vCPUs (Intel Xeon)."]}}